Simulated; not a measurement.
{"formula": "C7H5AgN4", "space_group": "P2_1/c", "property": "electric field gradients and quadrupole couplings", "method": {"name": "r²SCAN+rVV10", "program": "dft", "known_error": "In our tests on 74 crystals, 83 quadrupole couplings of various elements lay typically 10% from the measured ones, and within 25% four times in five, though small ones can be far off."}, "notes": ["The gradients are for atoms at rest. Vzz is the tensor's principal value of largest size. A coupling is the size of eQVzz/h, for the isotope's tabulated quadrupole moment Q (Stone, IAEA, INDC(NDS)-0833, 2021). A site's number counts its element's sites in the structure's order.", "Our tests had no ²H, and no ¹⁴N in a molecule. Where water or a CH₃, NH₃ or NH₄ group turns, a measured coupling is an average, and can be far smaller.", "The remaining notes are on the crystal's structure and ground state.", "The gap in r²SCAN+rVV10 is typically 20 to 30% too narrow, by our tests."], "caution": "Some of these results are doubtful; see the notes after them.", "values": {"sites": {"Ag": {"Vzz_1e21_V_per_m2": 15.3, "asymmetry": 0.37}, "C1": {"Vzz_1e21_V_per_m2": -1.8, "asymmetry": 0.67}, "C2": {"Vzz_1e21_V_per_m2": 2.26, "asymmetry": 0.79}, "C3": {"Vzz_1e21_V_per_m2": 3.04, "asymmetry": 0.13}, "C4": {"Vzz_1e21_V_per_m2": 3.05, "asymmetry": 0.1}, "C5": {"Vzz_1e21_V_per_m2": 2.98, "asymmetry": 0.14}, "C6": {"Vzz_1e21_V_per_m2": 3.14, "asymmetry": 0.04}, "C7": {"Vzz_1e21_V_per_m2": 2.9, "asymmetry": 0.21}, "N1": {"Vzz_1e21_V_per_m2": -6.61, "asymmetry": 0.96, "Vzz_axis": "at 53° to its shortest bond (to N)", "isotope": "14N", "quadrupole_coupling_size_MHz": 3.26, "highest_NQR_line_MHz": 3.23}, "N2": {"Vzz_1e21_V_per_m2": -6.81, "asymmetry": 0.78, "Vzz_axis": "at 56° to its shortest bond (to N)", "isotope": "14N", "quadrupole_coupling_size_MHz": 3.36, "highest_NQR_line_MHz": 3.18}, "N3": {"Vzz_1e21_V_per_m2": -6.44, "asymmetry": 0.79, "Vzz_axis": "at 67° to its shortest bond (to N)", "isotope": "14N", "quadrupole_coupling_size_MHz": 3.18, "highest_NQR_line_MHz": 3.02}, "N4": {"Vzz_1e21_V_per_m2": -8.52, "asymmetry": 0.41, "Vzz_axis": "at 65° to its shortest bond (to N)", "isotope": "14N", "quadrupole_coupling_size_MHz": 4.21, "highest_NQR_line_MHz": 3.59}, "H1": {"Vzz_1e21_V_per_m2": 2.85, "asymmetry": 0.05, "isotope": "2H", "quadrupole_coupling_size_MHz": 0.197, "highest_NQR_line_MHz": 0.15}, "H2": {"Vzz_1e21_V_per_m2": 2.9, "asymmetry": 0.06, "isotope": "2H", "quadrupole_coupling_size_MHz": 0.2, "highest_NQR_line_MHz": 0.153}, "H3": {"Vzz_1e21_V_per_m2": 2.88, "asymmetry": 0.05, "isotope": "2H", "quadrupole_coupling_size_MHz": 0.199, "highest_NQR_line_MHz": 0.152}, "H4": {"Vzz_1e21_V_per_m2": 2.86, "asymmetry": 0.05, "isotope": "2H", "quadrupole_coupling_size_MHz": 0.197, "highest_NQR_line_MHz": 0.151}, "H5": {"Vzz_1e21_V_per_m2": 2.9, "asymmetry": 0.06, "isotope": "2H", "quadrupole_coupling_size_MHz": 0.201, "highest_NQR_line_MHz": 0.154}}}, "structure": {"cell": {"a": 9.99, "b": 6.245, "c": 11.684, "beta": 108.93}, "sites": [["Ag", "4e", 0.0448, 0.144, 0.3485], ["C", "4e", 0.1778, 0.5513, 0.5393], ["C", "4e", 0.2556, 0.0625, 0.1497], ["C", "4e", 0.2857, 0.5453, 0.7601], ["C", "4e", 0.3018, 0.2269, 0.6486], ["C", "4e", 0.3617, 0.0555, 0.3671], ["C", "4e", 0.3793, 0.1271, 0.756], ["C", "4e", 0.41, 0.2357, 0.8655], ["N", "4e", 0.066, 0.6363, 0.3566], ["N", "4e", 0.0833, 0.6904, 0.9236], ["N", "4e", 0.1238, 0.0304, 0.9272], ["N", "4e", 0.1525, 0.7376, 0.0383], ["H", "4e", 0.2491, 0.7082, 0.761], ["H", "4e", 0.2763, 0.1404, 0.5641], ["H", "4e", 0.3833, 0.5302, 0.9518], ["H", "4e", 0.4162, 0.5355, 0.2536], ["H", "4e", 0.4701, 0.1579, 0.9495]], "relaxed_in": "r²SCAN+rVV10", "starting_structure": "a measured one from the Crystallography Open Database"}, "ground_state": {"method": "r²SCAN+rVV10", "program": "dft", "energy_above_hull_meV_per_atom": 290, "magnetic_order": "none"}, "notes_on_the_results": {"notes": ["By Löwdin's projections, N1's p orbital along the axis of Vzz holds 1.46 electrons, and the two across it 1.11 each on average; N2's p orbital along the axis of Vzz holds 1.46 electrons, and the two across it 1.11 each on average; N4's p orbital along the axis of Vzz holds 1.54 electrons, and the two across it 1.13 each on average. These counts move charge from anions to cations, so they compare only between sites with like neighbours, and to about 0.03 electron. In our tests such counts followed large changes of a gradient, but not always those of about 10%.", "Where the asymmetry is near 1, Vzz's sign and axis say little.", "The remaining notes are on the crystal's structure and ground state.", "Its volume ends 6% smaller than in the measured structure from which it began. The calculation leaves out thermal and zero-point expansion."]}, "run_times": {"this_property": ["r²SCAN+rVV10 single point with electric field gradients (68 atoms, 60 k-points): 30 s on 16 vCPUs (AMD EPYC).", "r²SCAN+rVV10 single point (68 atoms, 60 k-points): 41 s on 16 vCPUs (AMD EPYC).", "Together these used 19 vCPU-minutes."]}}